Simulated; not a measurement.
{"formula": "TeCl4", "space_group": "C2/c", "property": "relaxed structure and ground state", "method": {"name": "vdW-DF3-opt2", "program": "VASP 6.6.1", "in_general": "The crystal is relaxed with density functional theory in VASP, a plane-wave PAW code, using vdW-DF3-opt2, a nonlocal van der Waals functional, with spin. DFT starts from a learned potential's guess (PET-MAD or PET-OMat) where that lies near the starting structure, and from the starting structure too where the guess goes far. A few collinear magnetic orders are tried wherever a moment survives, and the relaxation keeps the starting symmetry unless such an order lowers it. All this is at 0 K, for perfectly ordered crystals, without zero-point energy, spin–orbit coupling or a Hubbard U. VASP gives the energies, forces and stresses, and our own optimiser moves the atoms and the cell, with the stress corrected for the finite cutoff."}, "structure": {"cell": {"a": 16.673, "b": 10.4, "c": 14.884, "beta": 116.77}, "sites": [["Te", "8f", 0.0011, 0.2306, 0.3935], ["Te", "8f", 0.1441, 0.4767, 0.8213], ["Cl", "8f", 0.0006, 0.491, 0.8801], ["Cl", "8f", -0.0003, 0.0034, 0.3765], ["Cl", "8f", 0.1151, 0.2426, 0.0569], ["Cl", "8f", 0.1205, 0.2397, 0.5586], ["Cl", "8f", 0.1335, 0.2453, 0.317], ["Cl", "8f", 0.1325, 0.2485, 0.8126], ["Cl", "8f", 0.2486, 0.4918, 0.7541], ["Cl", "8f", 0.25, 0.4843, 0.994]], "relaxed_in": "vdW-DF3-opt2", "starting_structure": "a measured one from the Crystallography Open Database", "before_relaxation": {"space_group": "C2/c", "cell": {"a": 17.076, "b": 10.404, "c": 15.252, "beta": 116.82}, "sites": [["Te", "8f", 0.0026, 0.233, 0.3911], ["Te", "8f", 0.1421, 0.4726, 0.819], ["Cl", "8f", 0.0004, 0.4872, 0.8784], ["Cl", "8f", 0.0009, 0.0115, 0.3774], ["Cl", "8f", 0.1064, 0.2408, 0.0585], ["Cl", "8f", 0.1166, 0.2384, 0.5472], ["Cl", "8f", 0.1334, 0.2482, 0.3156], ["Cl", "8f", 0.1339, 0.2503, 0.8107], ["Cl", "8f", 0.2426, 0.4855, 0.7566], ["Cl", "8f", 0.2451, 0.4745, 0.9826]]}}, "values": {"volume_Å3_per_atom": 28.81, "density_g_per_cm3": 3.11, "formation_energy_eV_per_atom": -0.78, "band_gap_eV": 2.85, "least_direct_gap_eV": 2.9, "magnetic_order": "none"}, "measured": ["Measured at an unlisted temperature: a = 17.076 Å, b = 10.404 Å, c = 15.252 Å and β = 116.82° (Buss and Krebs, Inorganic Chemistry 10, 2795, 1971; COD 4344202). The relaxed volume is 4.7% smaller. In the measured cell, the relaxed fractional coordinates put every atom within 0.19 Å of its measured place. One Te atom's 3 nearest Cl in the measured crystal lie at a mean of 2.31 Å, and in the relaxed one the same atoms lie at a mean of 2.37 Å. Either the calculation or the measurement may be at fault, since published coordinates are often much less sure than the cell."], "notes_on_the_results": {"notes": ["Relaxed TeCl₄: space group C2/c, 40 atoms in the primitive cell, 28.81 Å³ per atom, 3.11 g/cm³", "Neighbours: Te1 and Te2 have 6 Cl (3 at 2.37 to 2.38 and 3 at 2.88 to 2.92 Å) [TeCl₃ trigonal pyramid]. Cl1 and Cl5 have 3 Te at 2.88 to 2.92 Å. Cl2, Cl3, Cl4, Cl6, Cl7 and Cl8 have 1 Te at 2.37 to 2.38 Å.", "The strongest bonds, judged by their lengths, form separate Te₄Cl₁₆ groups, and the shortest contact between those is Cl–Cl at 3.57 Å.", "Formation energy: −0.780 eV per atom, from trigonal Te (space group P3_121) and Cl₂ molecules.", "Magnetism: no moments survive from a start with parallel spins.", "Band gap (vdW-DF3-opt2): 2.85 eV, indirect, from a point near k = (0.79, 0.04, −0.6) to a point near k = (0, 0.4, 0). The least direct gap is 2.90 eV, at a point near k = (0.02, 0.51, 0.01). Here k is in the reciprocal axes of the conventional cell."]}, "run_times": {"this_calculation": ["The learned potential PET-MAD, first guess at the structure, which DFT may not use (40 atoms): 17 s on 4 vCPUs (AMD EPYC).", "VASP, vdW-DF3-opt2 single point (40 atoms, 9 k-points, spin-polarised, light settings): 4.3 min on 32 vCPUs (AMD EPYC).", "The learned potential PET-OMat, finite-difference Hessian to precondition DFT's relaxation, 2 runs (40 atoms): 18 to 19 s each on 4 vCPUs (AMD EPYC).", "VASP, vdW-DF3-opt2 relaxation, 2 runs (40 atoms): 9.6 min (18 k-points, 3 steps) and 29 min (9 k-points, 7 steps) on 32 vCPUs (AMD EPYC).", "VASP, vdW-DF3-opt2 single point with band energies (40 atoms, 15 k-points, bands at 121 k-points): 16 min on 32 vCPUs (Intel Xeon).", "Together these used 31 vCPU-hours."]}}